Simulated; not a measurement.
{"formula": "Cr3N2", "space_group": "C2/m", "property": "relaxed structure and formation energy", "method": {"name": "r²SCAN", "program": "dft", "known_error": "On magnetic metals in our tests, it missed measured formation enthalpies by 0.08 eV per atom and volumes by 2% on average. Its competing phases and elements may have used any of our builds. Put on one zero, their energies agreed within 0.13 meV per atom in nine of ten, but about one magnetic run in fifty ended in another state."}, "notes": ["A learned potential took the relaxation's first steps, and DFT finished it. No distortion of lower symmetry was looked for, except any that an order of spins or orbitals brings, so the crystal may be unstable against one.", "The hull is built from a list of measured and predicted phases of these elements, in the same method. Most of those were relaxed by a learned potential and then loosely by DFT, which in a few left the potential's cell as it was.", "In our tests the cohesive energies of 22 transition metals missed by 0.4 eV per atom on average, and a compound carries its elements' errors in proportion.", "The states at the Fermi level are averaged over about 0.1 eV.", "A label such as Cr1 counts that element's sites, in the structure's order.", "The formation energy is relative to antiferromagnetic bcc Cr and N₂ molecules.", "r²SCAN can give a metal moments that are too large, or that the real one lacks, and can choose the wrong order.", "r²SCAN puts the magnetic metals Cr, Fe and Co too low in energy beside many of their compounds, so this crystal's energy above the hull may be too high."], "values": {"formation_energy_eV_per_atom": -0.425, "energy_above_hull_meV_per_atom": 265, "cohesive_energy_eV_per_atom": 4.43, "band_gap_eV": 0.0, "states_at_fermi_level_per_eV_per_atom": 0.4, "unenhanced_sommerfeld_coefficient_mJ_per_K2_per_mol_of_atoms": 0.93, "density_g_per_cm3": 6.31, "volume_Å3_per_atom": 9.68, "magnetic_order": "antiferromagnetic", "kind_of_order_is_decided_in_this_method": true, "net_moment_μB_per_formula_unit": 0.0, "dimensions_of_bonding": 3, "is_polar": false, "nearest_neighbours_Å": {"Cr–N": 1.97}, "neighbours": {"Cr1": "6 N (4 at 2.00 and 2 at 2.68 Å) and 12 Cr at 2.79 to 2.87 Å", "Cr2": "4 N (1 at 1.97, 2 at 1.98 and 1 at 2.11 Å) and 10 Cr at 2.56 to 2.94 Å", "Cr3": "3 N (2 at 1.98 and 1 at 2.07 Å) and 10 Cr at 2.50 to 2.87 Å", "Cr4": "4 N (1 at 2.01, 1 at 2.04 and 2 at 2.14 Å) and 10 Cr at 2.58 to 2.87 Å", "Cr5": "5 N (3 at 2.05 and 2 at 2.13 Å) and 10 Cr at 2.50 to 2.94 Å", "N1": "6 Cr at 1.97 to 2.13 Å", "N2": "7 Cr (6 at 2.04 to 2.14 and 1 at 2.68 Å)", "N3": "6 Cr at 1.98 to 2.05 Å"}, "lowest_mixture_of_other_formulas": [{"formula": "CrN", "space_group": "Fm-3m", "share_of_atoms": 0.8, "formation_energy_eV_per_atom": -0.862, "structure_is_from": "the Materials Project"}, {"formula": "Cr", "share_of_atoms": 0.2}], "energy_above_that_mixture_meV_per_atom": 265}, "structure": {"cell": {"a": 13.647, "b": 2.843, "c": 7.723, "beta": 104.27}, "sites": [["Cr", "2a", 0, 0, 0], ["Cr", "4i", 0.0444, 0, 0.6663], ["Cr", "4i", 0.3046, 0, 0.3922], ["Cr", "4i", 0.3295, 0, 0.065], ["Cr", "4i", 0.367, 0, 0.7256], ["N", "4i", 0.1104, 0, 0.4662], ["N", "4i", 0.1991, 0, 0.1481], ["N", "4i", 0.4793, 0, 0.1705]], "relaxed_in": "r²SCAN", "before_relaxation": {"source": "a calculated one from the Alexandria database", "space_group": "C2/m", "cell": {"a": 13.437, "b": 2.73, "c": 7.57, "beta": 102.22}, "sites": [["Cr", "2a", 0, 0, 0], ["Cr", "4i", 0.0422, 0, 0.6597], ["Cr", "4i", 0.3024, 0, 0.3909], ["Cr", "4i", 0.332, 0, 0.0493], ["Cr", "4i", 0.3718, 0, 0.7367], ["N", "4i", 0.1139, 0, 0.4629], ["N", "4i", 0.2102, 0, 0.1523], ["N", "4i", 0.4752, 0, 0.1724]]}}, "notes_on_the_results": {"notes": ["Through its 3 to 6 N, each Cr shares edges with 1 to 12 Cr, and corners with 8 to 14 Cr (Cr–N–Cr 80 to 179°).", "Another structure of this formula, one from the Materials Project in space group I4/mmm, lies 182 meV per atom below the crystal. That structure has a formation energy of −0.607 eV per atom and 10.0 Å³ per atom, and is listed with 5 atoms in its primitive cell. On its own mesh of k-points, that structure's gap is zero in r²SCAN (a full calculation may find another magnetic order, and a gap that differs by about 1 eV)."]}, "run_times": {"relaxation_and_ground_state": ["The learned potential PET-OMat, first guess at the structure, which DFT may not use (15 atoms): 11 s on 4 vCPUs (AMD EPYC).", "r²SCAN single point (15 atoms, 81 k-points, spin-polarised): 5.0 min on 4 vCPUs (AMD EPYC).", "r²SCAN relaxation, 11 runs (spin-polarised): from 52 s (15 atoms, 270 k-points, 13 steps) to 1.8 min (30 atoms, 140 k-points, 10 steps) on 16 vCPUs (AMD EPYC), summing to 13 min.", "r²SCAN single point, 81 runs: from 8 s (15 atoms, 375 k-points, light settings) to 76 s (30 atoms, 324 k-points, spin-polarised) on 16 vCPUs, summing to 35 min.", "r²SCAN single point with band energies (30 atoms, 324 k-points, bands at 236 k-points, spin-polarised): 1.8 min on 16 vCPUs (AMD EPYC).", "Together these used 14 vCPU-hours."]}}